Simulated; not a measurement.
{"series": "The superlattice intrinsic stacking fault on (1 1 1), with a shift of 1/6[1 1 -2] in L1₀ TiAl, by biaxial strain", "what_changes": "the biaxial strain", "about": "These values are gathered from the members' own records, and the series may have further members that aren't given here. A pair of members is compared in the methods that have both. The methods disagree on it if two put it in opposite orders, each by more than any stated margin, and it's otherwise too close to tell if one is within that margin. Signs are counted likewise. A percentage is null where the mean size is within the margin. Agreement between methods doesn't show that they're right.", "quantities": [{"quantity": "the fault's energy, in mJ/m²", "methods_and_checks": [{"for": ["−2% of biaxial strain", "+2% of biaxial strain"], "about": "r²SCAN relaxed a member in our DFT code, with plane waves and PAW, and any other functional is a single point on that structure, scaled to its own volume but for HSE06 and TASK. The strain lies in the fault's plane, and the crystal is free along the normal. This method missed its check against measurements. On 15 faults in eight ordered metals the median error was 41% (57 mJ/m²), 13 were too high, seven of them twofold or more, and only 52 of 75 pairs were in the right order. The effect of strain or of carriers hasn't been checked against measurements."}, {"for": ["none"], "about": "r²SCAN relaxed a member in our DFT code, with plane waves and PAW, and any other functional is a single point on that structure, scaled to its own volume but for HSE06 and TASK. This method missed its check against measurements. On 15 faults in eight ordered metals the median error was 41% (57 mJ/m²), 13 were too high, seven of them twofold or more, and only 52 of 75 pairs were in the right order."}], "members": [{"member": "−2% of biaxial strain", "note": "For 1 of the structures r²SCAN's search found a state with moments on most atoms of an element, of up to 0.4 μB, and up to 0.5 meV an atom lower. The host isn't a magnet, so that was taken as the functional's error, and the state without spin is given.", "r2SCAN": 211.0, "PBEsol": 183.0, "RPBE": 185.0, "LDA": 187.0, "r2SCAN in VASP": 210.0}, {"member": "none", "note": "For 1 of the structures r²SCAN's search found a state with moments on most atoms of an element, of up to 0.6 μB, and up to 1.8 meV an atom lower. The host isn't a magnet, so that was taken as the functional's error, and the state without spin is given.", "r2SCAN": 197.0, "PBEsol": 164.0, "RPBE": 171.0, "LDA": 165.0, "r2SCAN in VASP": 197.0}, {"member": "+2% of biaxial strain", "note": "For 2 of the structures r²SCAN's search found a state with moments on most atoms of an element, of up to 0.7 μB, and up to 4.5 meV an atom lower. The host isn't a magnet, so that was taken as the functional's error, and the state without spin is given.", "r2SCAN": 178.0, "PBEsol": 139.0, "RPBE": 151.0, "LDA": 136.0}], "agreement": {"margin": 2.0, "all methods": {"on_each_member's_sign": {"agree": 3, "disagree": 0}, "on_each_pair's_order": {"agree": 3, "disagree": 0}}, "PBEsol against r2SCAN": {"on_each_member's_sign": {"agree": 3, "disagree": 0}, "on_each_pair's_order": {"agree": 3, "disagree": 0}, "mean_difference": -33.3, "mean_absolute_difference_as_percent_of_the_mean_size": 17.1, "mean_absolute_difference_in_changes_between_members_as_percent_of_their_mean_size": 33.3}, "RPBE against r2SCAN": {"on_each_member's_sign": {"agree": 3, "disagree": 0}, "on_each_pair's_order": {"agree": 3, "disagree": 0}, "mean_difference": -26.3, "mean_absolute_difference_as_percent_of_the_mean_size": 13.5, "mean_absolute_difference_in_changes_between_members_as_percent_of_their_mean_size": 3.0}, "LDA against r2SCAN": {"on_each_member's_sign": {"agree": 3, "disagree": 0}, "on_each_pair's_order": {"agree": 3, "disagree": 0}, "mean_difference": -32.7, "mean_absolute_difference_as_percent_of_the_mean_size": 16.7, "mean_absolute_difference_in_changes_between_members_as_percent_of_their_mean_size": 54.5}, "r2SCAN in VASP against r2SCAN": {"on_each_member's_sign": {"agree": 2, "disagree": 0}, "on_each_pair's_order": {"agree": 1, "disagree": 0}, "mean_difference": -0.5, "mean_absolute_difference_as_percent_of_the_mean_size": 0.2, "mean_absolute_difference_in_changes_between_members_as_percent_of_their_mean_size": 7.1}}}]}